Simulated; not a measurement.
{"formula": "Cd3(AsO4)2", "space_group": "P2_1/c", "property": "point defect", "of": {"defect": "O vacancy", "site": ["O", "4e", 0.1204, 0.5624, 0.1089]}, "method": {"name": "DD-RSH-CAM supercell at one k-point, with the atoms held where r²SCAN left them after a search in PBEsol, and corrected for its size", "program": "VASP 6.6.1, with our DFT code for the band gap and the permittivities, and pydefect 0.10.1 for the correction", "known_error": "Seven anion vacancies' levels were 0.2 eV from measured ones on average."}, "notes": ["Charges from +2 to 0 were calculated, in a supercell of 104 atoms whose images lie 10.6 Å apart. There, at one mean-value k-point, away from Γ, VASP relaxed seven defect structures with PBEsol, and then, with r²SCAN, the best at each charge that the defect held. A relaxation stops, often at its first step in the second functional, once it is predicted to gain under 4 meV more in the first or 8 meV in the second, and that gain is counted. One that runs out of steps may have up to 50 meV left. The size correction (after Kumagai and Oba) uses a static permittivity of 10.3 to 11.6 by axis. Of three sites it is on the one that is lowest at a charge of +2, by 0.71 and 1.74 eV in PBEsol. Its other charges were started only there, and on another site its levels may differ. Of the eight sites that O has, only three were calculated.", "Only the nearest neighbours are listed, so longer bonds may be left out.", "In our tests on nine oxides of Zn, Cd or main-group metals, DD-RSH-CAM's gap was always wider than the measured one, by 0.7 eV on average. So this gap may be too wide, and levels may lie nearer one edge or both than is given.", "The remaining notes are on the crystal's structure and ground state.", "The gap of an oxide of Zn, Cd, In or tetravalent Sn in r²SCAN is often half the real one."], "caution": "Some of these results are doubtful; see the notes after them.", "values": {"host_band_gap_eV": 5.33, "stable_charges": [2, 0], "further_charges_may_be_stable": true, "transition_levels": [{"charges": "+2/0", "above_valence_band_eV": 3.47, "below_conduction_band_eV": 1.87}]}, "structure": {"cell": {"a": 9.283, "b": 12.048, "c": 6.634, "beta": 98.36}, "sites": [["Cd", "4e", 0.0513, 0.1165, 0.1557], ["Cd", "4e", 0.2817, 0.0809, 0.666], ["Cd", "4e", 0.356, 0.692, 0.6305], ["As", "4e", 0.082, 0.6366, 0.8922], ["As", "4e", 0.3931, 0.0877, 0.187], ["O", "4e", 0.0764, 0.2043, 0.5972], ["O", "4e", 0.0787, 0.5669, 0.6697], ["O", "4e", 0.1204, 0.5624, 0.1089], ["O", "4e", 0.2115, 0.7345, 0.8759], ["O", "4e", 0.2644, 0.0761, 0.9812], ["O", "4e", 0.2921, 0.1341, 0.3617], ["O", "4e", 0.47, 0.5383, 0.7518], ["O", "4e", 0.477, 0.6813, 0.3457]], "relaxed_in": "r²SCAN", "starting_structure": "a measured one from the Crystallography Open Database"}, "ground_state": {"method": "r²SCAN", "program": "our DFT code", "energy_above_hull_meV_per_atom": 0, "magnetic_order": "none"}, "notes_on_the_results": {"notes": ["VASP then ran DD-RSH-CAM on three of the defect's structures and on the perfect cell, with the atoms held. Those are the states that were stable in r²SCAN or might become so, and the hybrid hasn't tested any other charge. The valence-band top is the perfect cell's highest level, moved by r²SCAN's step from its k-point to the true top, and the gap of 5.3 eV is DD-RSH-CAM's by our DFT code. DD-RSH-CAM's share of exact exchange falls from 100% at short range to 29% at long range, which is the inverse of the crystal's electronic permittivity, and is half way between at 0.4 Å.", "As the Fermi level rises through the gap, the defect's charge goes from +2 to 0. (+2/0) lies 3.47 eV above the valence-band top and 1.87 eV below the conduction-band bottom. It takes more than one electron at once (negative U), and there the charge +1 lies 0.27 eV higher. No negative state was found to be stable in the gap.", "Counting from the valence-band top, the study from r²SCAN's energies, in HSE06's gap of 3.5 eV, has (+2/0) at 2.04 eV. That puts (+2/0) 1.47 eV below HSE06's conduction-band bottom.", "At a charge of +2, one O atom nearby moves 1.3 Å, to lie between two empty sites, and then has 1 As at 1.67 Å, while 3 other O atoms move 0.7 to 1.0 Å towards the site. At a charge of 0, its nearest As (at first 1.69 Å away) moves about 0.3 Å inwards.", "At a charge of +1, DD-RSH-CAM leaves a force of 1.7 eV/Å, net of any in the perfect cell, on an atom of a localised state that misses being stable by 0.27 eV, so that state might gain up to some tenths of an eV by relaxing.", "No run was made at a negative charge, since the search stops where PBEsol shows no level of the defect's own for more electrons, so such a state isn't ruled out."]}, "run_times": {"this_property": ["Our DFT code, r²SCAN DFPT permittivity and Born charges with their ground state (52 atoms, 24 k-points, further k-points of its own for the field's response): 2.9 min on 16 vCPUs (AMD EPYC).", "Our DFT code, RPA@r²SCAN dielectric matrix at one q-point with its ground state (52 atoms, 2 k-points, 3,062 empty bands, 100 eV screening cutoff): 7.8 min on 16 vCPUs (Intel Xeon).", "Our DFT code, DD-RSH-CAM single point (52 atoms, 12 k-points): 4.8 min on 32 vCPUs (AMD EPYC).", "Our DFT code, DD-RSH-CAM's screened stand-in single point with band energies (52 atoms, 12 k-points, bands at 1 k-point): 9.2 min on 32 vCPUs (Intel Xeon).", "Our DFT code, r²SCAN single point (52 atoms, 12 k-points): 28 s on 4 vCPUs (AMD EPYC).", "Our DFT code, HSE06 single point with band energies (52 atoms, 12 k-points, bands at 1 k-point): 5.1 min on 32 vCPUs (AMD EPYC).", "Our DFT code, r²SCAN single point with band energies (52 atoms, 45 k-points, bands at 4 k-points): 31 s on 16 vCPUs (AMD EPYC).", "Our DFT code, r²SCAN DFPT Γ-point phonons, permittivity and Born charges with their ground state (52 atoms, 24 k-points, further k-points of its own for the field's response): 10 min on 16 vCPUs (AMD EPYC).", "pydefect, finite-size charge corrections, 10 runs: 2 to 3 s each on 4 vCPUs, summing to 27 s.", "Its runs, timed or not, include those on the perfect crystal, and the semilocal search for the defect's structures."]}}